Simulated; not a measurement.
{"formula": "Sr6AgZn5", "space_group": "Cmmm", "property": "plasma frequency and Fermi velocity", "method": {"name": "r²SCAN", "program": "The DFT code and BoltzTraP2 26.3.1", "known_error": "In our tests on 28 metals, its plasma frequencies missed the measured ones by 13% in the median and were mostly too high, most of all in the magnets Fe and FeSn, at 1.7 and 2.6 times the measured."}, "notes": ["BoltzTraP2 interpolated the bands from 4836 irreducible k-points. The sums over the Fermi surface are at 300 K, without spin–orbit coupling. The plasma frequency is Drude's, unscreened. All electrons are taken to have one mean free path λ, which isn't calculated. Correlations that make electrons heavier are left out."], "structure": {"cell": {"a": 5.497, "b": 16.502, "c": 7.762}, "sites": [["Sr", "4k", 0, 0, 0.2501], ["Sr", "8n", 0, 0.3334, 0.2507], ["Ag", "2b", 0.5, 0, 0], ["Zn", "2c", 0.5, 0, 0.5], ["Zn", "4i", 0, 0.1708, 0], ["Zn", "4j", 0, 0.1657, 0.5]], "relaxed_in": "r²SCAN", "starting_structure": "a calculated one from the Alexandria database"}, "values": {"plasma_frequency_eV": 4.14, "rms_fermi_velocity_1e5_m_per_s": 5.41, "resistivity_times_mean_free_path_1e-16_ohm_m2": 17.4, "lowest_plasma_frequency_eV": 3.95, "highest_plasma_frequency_eV": 4.43, "resistivity_times_mean_free_path_along_best_axis_1e-16_ohm_m2": 15.0, "resistivity_times_mean_free_path_along_worst_axis_1e-16_ohm_m2": 19.8}, "ground_state": {"method": "r²SCAN", "program": "dft", "energy_above_hull_meV_per_atom": 45, "magnetic_order": "none"}, "notes_on_the_results": {"notes": ["The plasma frequency is 4.43 eV along c, 4.03 along a and 3.95 along b, with a root mean square of 4.14. On their own k-mesh, these sums have 0.66 states per eV and atom at the Fermi level.", "The resistivity times λ is 15.0 × 10⁻¹⁶ Ω m² along c, 18.2 along a and 19.8 along b, with a harmonic mean of 17.4."]}, "run_times": {"this_property": ["r²SCAN single point with band energies, 13 runs (12 atoms, 144 k-points): from 13 s (bands at 45 k-points) to 90 s (bands at 1,785 k-points) on 16 vCPUs (AMD EPYC), summing to 9.0 min.", "BoltzTraP2, band interpolation and Boltzmann transport, 5 runs (12 atoms, 10 bands): from 4 s (45 irreducible k-points) to 18 s (1,785 irreducible k-points) on 4 vCPUs (AMD EPYC), summing to 41 s.", "BoltzTraP2, band interpolation and Boltzmann transport (12 atoms, 10 bands, 4,836 irreducible k-points): 96 s on 32 vCPUs (AMD EPYC).", "Together these used 3.3 vCPU-hours."]}}